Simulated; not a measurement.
{"formula": "KAgPb2I6", "space_group": "R3", "property": "electric field gradients and quadrupole couplings", "method": {"name": "r²SCAN+rVV10", "program": "dft", "known_error": "In our tests on 74 crystals, 83 quadrupole couplings of various elements lay typically 10% from the measured ones, and within 25% four times in five, though small ones can be far off."}, "notes": ["The gradients are for atoms at rest. Vzz is the tensor's principal value of largest size. A coupling is the size of eQVzz/h, for the isotope's tabulated quadrupole moment Q (Stone, IAEA, INDC(NDS)-0833, 2021). A site's number counts its element's sites in the structure's order.", "Spin–orbit coupling is left out, which can move the gradients at and beside Pb and I. In our tests it moved some heavy elements' by next to nothing, and Bi's in Bi₂Se₃ by over half.", "We haven't compared a gradient at Pb1 and Pb2 with measurement, so the known error doesn't cover it.", "The remaining notes are on the crystal's structure and ground state.", "r²SCAN+rVV10 puts Cu's and Ag's filled d levels too high, so such a compound's gap is typically 1 to 2 eV too narrow, and can close.", "With spin–orbit coupling a gap in r²SCAN+rVV10 is usually too narrow, so it needn't be nearer the real one than the gap without."], "caution": "Some of these results are doubtful; see the notes after them.", "structure": {"cell": {"a": 8.024, "c": 22.103}, "sites": [["K", "3a", 0, 0, 0], ["Ag", "3a", 0, 0, 0.492], ["Pb", "3a", 0, 0, 0.3054], ["Pb", "3a", 0, 0, 0.8142], ["I", "9b", 0.011, 0.3491, 0.2324], ["I", "9b", 0.0211, 0.6426, 0.0721]], "relaxed_in": "r²SCAN+rVV10", "starting_structure": "a calculated one from the Alexandria database"}, "values": {"sites": {"K": {"Vzz_1e21_V_per_m2": 0.34, "asymmetry": 0.0, "isotope": "39K", "quadrupole_coupling_size_MHz": 0.496, "highest_NQR_line_MHz": 0.248}, "Ag": {"Vzz_1e21_V_per_m2": -0.046, "asymmetry": 0.0}, "Pb1": {"Vzz_1e21_V_per_m2": 1.48, "asymmetry": 0.0}, "Pb2": {"Vzz_1e21_V_per_m2": 1.05, "asymmetry": 0.0}, "I1": {"Vzz_1e21_V_per_m2": -24.2, "asymmetry": 0.8, "Vzz_axis": "at 81° to its shortest bond (to Ag)", "isotope": "127I", "quadrupole_coupling_size_MHz": 403, "highest_NQR_line_MHz": 110}, "I2": {"Vzz_1e21_V_per_m2": 25.1, "asymmetry": 0.39, "Vzz_axis": "at 81° to its shortest bond (to Ag)", "isotope": "127I", "quadrupole_coupling_size_MHz": 418, "highest_NQR_line_MHz": 122}}}, "ground_state": {"method": "r²SCAN+rVV10", "program": "dft", "energy_above_hull_meV_per_atom": 51, "magnetic_order": "none"}, "notes_on_the_results": {"notes": ["By Löwdin's projections, I1's p orbital along the axis of Vzz holds 1.92 electrons, and the two across it 1.74 each on average; I2's p orbital along the axis of Vzz holds 1.65 electrons, and the two across it 1.88 each on average. These counts move charge from anions to cations, so they compare only between sites with like neighbours, and to about 0.03 electron. In our tests such counts followed large changes of a gradient, but not always those of about 10%.", "Where the asymmetry is near 1, Vzz's sign and axis say little."]}, "run_times": {"this_property": ["r²SCAN+rVV10 single point with electric field gradients (10 atoms, 100 k-points): 53 s on 4 vCPUs (Intel Xeon).", "r²SCAN+rVV10 single point (10 atoms, 100 k-points): 58 s on 4 vCPUs (Intel Xeon).", "Together these used 7.4 vCPU-minutes."]}}